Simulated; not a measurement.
{"formula": "K2LiAlH6", "space_group": "R-3m", "property": "surface energy and band edges", "of": {"face": "(1 0 -1 1)", "terminations": ["K, with H (out of 3 H) at 0.21 Å and LiH2 at 1.29 Å beneath it as cut", "K, with H at 0.10 Å, 2 H (out of 3 H) at 0.46 Å and Al at 1.36 Å beneath it as cut"]}, "method": {"name": "r²SCAN on a slab", "program": "dft"}, "notes": ["The cut isn't flat, but goes round some atoms.", "The cut breaks 35.2 K–H (2.79 to 2.88 Å) and 5.9 Li–H (2.02 Å) bonds per nm², for the two new faces together.", "The slab's two sides differ, so its energy and stress are their means, and any pair of numbers is in the order of the terminations.", "The slab is bare and stoichiometric. A learned potential (PET-OMat) chose its cut.", "The remaining notes are on the crystal's structure and ground state.", "The gap in r²SCAN is typically 20 to 30% too narrow, by our tests."], "caution": "Some of these results are doubtful; see the notes after them.", "values": {"mean_surface_energy_J_per_m2": null, "ionisation_energy_eV": null, "electron_affinity_eV": null}, "structure": {"cell": {"a": 5.564, "c": 27.142}, "sites": [["K", "6c", 0, 0, 0.127], ["K", "6c", 0, 0, 0.2863], ["Li", "6c", 0, 0, 0.4075], ["Al", "3a", 0, 0, 0], ["Al", "3b", 0, 0, 0.5], ["H", "18h", 0.1445, 0.8555, 0.4608], ["H", "18h", 0.1512, 0.8488, 0.0372]], "relaxed_in": "r²SCAN", "starting_structure": "a calculated one from the Materials Project", "slab": {"atoms": 100, "thickness_A": 23.7, "surface_cell": {"a": 5.56, "b": 9.6, "gamma": 106.8}}}, "ground_state": {"method": "r²SCAN", "program": "dft", "energy_above_hull_meV_per_atom": 0, "magnetic_order": "none"}, "notes_on_the_results": {"notes": ["As cut, the slab has an electric field inside, from a polar cut or from charge that passes between its sides, and it wasn't relaxed. Another termination of this face needn't have one. Such a field tilts a slab's levels, and makes its energy depend on its thickness. So its figures are unreliable, and none is given as a value."], "on_the_method": {"known_error": "None applies, since it gives no value."}}, "run_times": {"this_property": ["The learned potential PET-OMat, first guess at the structure, which DFT may not use (20 atoms): 13 s on 4 vCPUs (AMD EPYC).", "The learned potential PET-OMat, screening and relaxations of candidate slabs, 5 runs: from 2.4 min (at most 200 atoms, 1 face) to 8.2 min (at most 128 atoms, 13 faces) on 16 vCPUs, summing to 21 min.", "r²SCAN relaxation in a fixed cell, 2 runs (6 k-points, cell with vacuum): 10 s (60 atoms, 4 steps) and 27 s (80 atoms, 5 steps) on 16 vCPUs (AMD EPYC).", "r²SCAN single point (60 atoms, 12 k-points, cell with vacuum): 16 s on 16 vCPUs (AMD EPYC).", "r²SCAN single point, 2 runs: 12 s (20 atoms, 72 k-points) and 25 s (40 atoms, 36 k-points) on 4 vCPUs (Intel Xeon 6975P-C).", "r²SCAN single point (80 atoms, 12 k-points, cell with vacuum): 4 s on one H100 GPU.", "r²SCAN relaxation in a fixed cell, 2 runs (6 k-points, cell with vacuum): 19 s (100 atoms, 3 steps) and 39 s (120 atoms, 4 steps) on 16 vCPUs (AMD EPYC).", "r²SCAN single point, 15 runs: from 8 s (60 atoms, 6 k-points, cell with vacuum) to 2.7 min (100 atoms, 60 k-points, cell with vacuum) on 16 vCPUs (AMD EPYC), summing to 15 min.", "r²SCAN single point, 2 runs (20 atoms): 8 s (56 k-points) and 15 s (96 k-points) on 4 vCPUs (AMD EPYC).", "r²SCAN single point with band energies, 2 runs (12 k-points, bands at 18 k-points, cell with vacuum): 48 s (100 atoms) and 54 s (120 atoms) on 16 vCPUs (AMD EPYC).", "r²SCAN single point with band energies, 2 runs (20 atoms, bands at 1 k-point): 5 s (25 k-points) and 5 s (32 k-points) on 4 vCPUs (AMD EPYC).", "HSE06 single point with band energies (20 atoms, 25 k-points, bands at 1 k-point): 10 s on 16 vCPUs (AMD EPYC).", "HSE06 single point, 2 runs (6 k-points, cell with vacuum): 41 s (60 atoms) and 85 s (80 atoms) on 16 vCPUs (AMD EPYC).", "Together these used 11 vCPU-hours and 4 s of an H100.", "These runs were for 6 cuts of its faces together."]}}